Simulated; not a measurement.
{"formula": "C2H9B3Cl2N4", "space_group": "P-1", "property": "orbital make-up of the electronic states", "method": {"name": "r²SCAN+rVV10, with Löwdin's projections of the states", "program": "our DFT code", "known_error": "In our tests on 61 crystals, our DFT code and VASP agreed within 0.05 eV on a centre and 1 point on a share nine times in ten, but another choice of orbitals often changes a share by 10 to 60% of itself, and typically moves a centre by 0.1 eV, or by 0.3 for an early metal's d and 0.7 for a metal's p."}, "notes": ["Our DFT code projects the states on free atoms' orbitals, made orthogonal by Löwdin's method, and our own script averages over energy, so counts and shares are approximate.", "A shell's centre is the mean energy of the middle 80% of its filled states, over all its element's atoms, and its marks are the means around their 10% and 90% points. Its count includes its share of the bonds, so a formally empty shell has one too.", "Energies are from the valence-band top, and states are counted down to −12 eV. A shell may have gaps between its marks, so its centre is a mean and needn't be a level. Weight in a distant band can pull a mark far out, and the centre too.", "The shares of the highest filled and the lowest empty state are means over any states that are degenerate with them. Those within 0.3 eV can differ, since a flatter band nearby can outweigh that state.", "The remaining notes are on the crystal's structure and ground state.", "In a crystal of molecules, the gap in r²SCAN+rVV10 was typically 35 to 45% narrower than by G₀W₀ in our tests."], "caution": "Some of these results are doubtful; see the notes after them.", "structure": {"cell": {"a": 7.799, "b": 7.863, "c": 14.803, "alpha": 72.89, "beta": 76.83, "gamma": 91.53}, "sites": [["C", "2i", 0.0685, 0.2522, 0.1079], ["C", "2i", 0.1433, 0.3068, 0.935], ["C", "2i", 0.1328, 0.561, 0.5529], ["C", "2i", 0.1472, 0.6022, 0.7048], ["H", "2i", 0.0071, 0.3106, 0.9266], ["H", "2i", 0.0272, 0.6485, 0.5411], ["H", "2i", 0.0727, 0.7365, 0.8886], ["H", "2i", 0.0379, 0.6873, 0.7057], ["H", "2i", 0.079, 0.1647, 0.1781], ["H", "2i", 0.0692, 0.426, 0.5944], ["H", "2i", 0.114, 0.0298, 0.5595], ["H", "2i", 0.1313, 0.3851, 0.0981], ["H", "2i", 0.0897, 0.4636, 0.7419], ["H", "2i", 0.1872, 0.9409, 0.1959], ["H", "2i", 0.1932, 0.4428, 0.9279], ["H", "2i", 0.2084, 0.557, 0.4821], ["H", "2i", 0.2241, 0.2701, 0.8746], ["H", "2i", 0.2323, 0.6368, 0.7471], ["H", "2i", 0.2957, 0.0292, 0.891], ["H", "2i", 0.4453, 0.5734, 0.0739], ["H", "2i", 0.4384, 0.7001, 0.4168], ["H", "2i", 0.4628, 0.7737, 0.6862], ["B", "2i", 0.2233, 0.0209, 0.0411], ["B", "2i", 0.315, 0.7444, 0.1476], ["B", "2i", 0.3159, 0.1207, 0.4282], ["B", "2i", 0.3303, 0.1628, 0.5839], ["B", "2i", 0.3792, 0.7971, 0.9709], ["B", "2i", 0.4142, 0.7127, 0.562], ["N", "2i", 0.1507, 0.1862, 0.0287], ["N", "2i", 0.2326, 0.9037, 0.1359], ["N", "2i", 0.2352, 0.0972, 0.5277], ["N", "2i", 0.2436, 0.6211, 0.6059], ["N", "2i", 0.2983, 0.9569, 0.9593], ["N", "2i", 0.3859, 0.6877, 0.0649], ["N", "2i", 0.4848, 0.2137, 0.3846], ["N", "2i", 0.4985, 0.2579, 0.5401], ["Cl", "2i", 0.1988, 0.0281, 0.359], ["Cl", "2i", 0.2308, 0.1204, 0.7115], ["Cl", "2i", 0.3335, 0.6089, 0.265], ["Cl", "2i", 0.4749, 0.7285, 0.8662]], "relaxed_in": "r²SCAN+rVV10", "starting_structure": "a measured one from the Crystallography Open Database"}, "values": {"filled_shells": {"C 2p": {"electrons_per_atom": 3.2, "centre_eV": -5.31, "lower_mark_eV": -7.8, "upper_mark_eV": -3.8}, "H 1s": {"electrons_per_atom": 0.6, "centre_eV": -5.86, "lower_mark_eV": -10.2, "upper_mark_eV": -3.0}, "B 2p": {"electrons_per_atom": 1.4, "centre_eV": -5.12, "lower_mark_eV": -7.9, "upper_mark_eV": -2.5}, "N 2p": {"electrons_per_atom": 4.1, "centre_eV": -5.17, "lower_mark_eV": -9.0, "upper_mark_eV": -1.1}, "Cl 3p": {"electrons_per_atom": 5.3, "centre_eV": -3.6, "lower_mark_eV": -6.3, "upper_mark_eV": -2.4}}, "shares_within_0.3_eV_of_the_valence_band_top_percent": {"N 2p": 76, "H 1s": 15, "C 2p": 4, "B 2p": 3, "Cl 3p": 1, "the rest": 1}, "shares_within_0.3_eV_of_the_conduction_band_bottom_percent": {"B 2p": 62, "N 2p": 12, "Cl 3p": 6, "H 1s": 4, "C 2p": 1, "the rest": 14}, "shares_of_the_highest_filled_state_percent": {"N 2p": 77, "H 1s": 15, "C 2p": 4, "B 2p": 2, "the rest": 1}, "shares_of_the_lowest_empty_state_percent": {"H 1s": 30, "B 2p": 16, "C 2p": 4, "N 2p": 4, "Cl 3p": 2, "the rest": 45}}, "ground_state": {"method": "r²SCAN+rVV10", "program": "our DFT code", "energy_above_hull_meV_per_atom": 137, "magnetic_order": "none"}, "notes_on_the_results": {"notes": ["What a shell has below the lowest energy that is counted, as in the 2s bands of N, O and F, is left out, so its count can be short. That limit may run through a band here, so the marks and centres of H 1s may depend on it.", "The rest of the states lies in shells that aren't named, such as most elements' outer s, or in no orbital, as between the atoms. At the lowest empty state it is so large that the named shells are a poor description.", "The remaining notes are on the crystal's structure and ground state.", "Its volume ends 7% smaller than in the measured structure from which it began. The calculation leaves out thermal and zero-point expansion."]}, "run_times": {"this_property": ["Our DFT code, r²SCAN+rVV10 single point with density of states (80 atoms, 48 k-points, 256-point k-mesh for the density of states): 9.6 min on 16 vCPUs (Intel Xeon)."]}}